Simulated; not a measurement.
{"formula": "SrNi2Cu", "space_group": "R3m", "property": "magnetic moments under pressure", "method": {"name": "r²SCAN, from cells of slightly less and more volume with the shape and atoms relaxed, at 0 K", "program": "dft", "known_error": "In our tests of r²SCAN on three strongly magnetic metals, the net moment's fall with pressure was within 12% of the measured one in two of them, but three times too small in YFe₂, and in 29 crystals whose d ln m/d ln V was 1 or more, another meta-GGA found no magnetic order in half, and typically differed by a factor of two in the rest."}, "caution": "The crystal's structure or ground state is in some doubt; see the notes after the results.", "structure": {"cell": {"a": 4.073, "c": 15.43}, "sites": [["Sr", "3a", 0, 0, 0], ["Ni", "3a", 0, 0, 0.1866], ["Ni", "3a", 0, 0, 0.5074], ["Cu", "3a", 0, 0, 0.8124]], "relaxed_in": "r²SCAN", "starting_structure": "a calculated one from the Alexandria database"}, "values": {"log_moment_slope_with_log_volume": 2.13, "hydrostatic_bulk_modulus_GPa": 72.0}, "ground_state": {"method": "r²SCAN", "program": "dft", "energy_above_hull_meV_per_atom": 15, "magnetic_order": "ferromagnetic", "kind_of_order_is_decided_in_this_method": false}, "notes_on_the_results": {"notes": ["With 2% less and more volume (steps of 0.02 in ln V), and the shape and atoms relaxed, in the same magnetic order, the pressure changes by +1.49 and −1.39 GPa, which is a bulk modulus of 72.0 GPa. Each 1% of volume changes a by 0.24% and c by 0.51%.", "The integral of the spin density's size, which is 0.24 μB per atom, changes by −4.25% when squeezed and by +4.28% when stretched, so d ln m/d ln V is 2.13. The net moment changes by −0.023 and +0.023 μB per formula unit.", "The remaining notes are on the crystal's structure and ground state.", "The magnetic order is undecided, since the lowest states are too close to rank with confidence. DFT often gives a metal weak moments that the real one lacks, so this one's may not be real."]}, "run_times": {"this_property": ["r²SCAN relaxation in a fixed cell, 5 runs (4 atoms, 3,584 k-points, spin-polarised): from 28 s (2 steps) to 51 s (4 steps) on 16 vCPUs (AMD EPYC), summing to 3.2 min."]}}